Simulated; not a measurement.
{"material": "VPd₂ on InP(001)", "family": "metallic compounds on III–V and II–VI semiconductors", "design": {"semiconductor": "InP", "face": "(001)", "contact": "VPd2"}, "name": "VPd₂ on InP(001)", "semiconductor": "InP", "semiconductor_face": "(001)", "contact": "VPd2", "contact_structure": "relaxed from COD 1523676", "contact_space_group": "Immm", "spin": "none, so any magnetic order is left out", "terminating_element": null, "segregated_element": null, "method": "Periodic cells of alternating semiconductor and contact, each with two interfaces and its own orientation of the contact, which takes the strain. The learned potential PET-MAD chose each cell's endings and arrangement. Our DFT code then relaxed all but the semiconductor's middle in r²SCAN (PAW, 480 eV). A barrier joins r²SCAN's Fermi level to the bulk's HSE06 band edges through the electrostatic potential in that middle, with spin–orbit coupling in the valence edge. It and the interface energy are means of the cell's two interfaces. The interface energy is against the bulk semiconductor and the strained contact, whose strain energy is the learned potential's, at the chemical potentials given, which are in the middle of any range that is left free, and against the pure element for any added atoms. That with no reservoir has each cell at the potentials that favour it least, of those that the two crystals allow. A relaxation has settled once its forces are under 0.12 eV/Å and the next step promises under 0.03 eV, or once they are under 0.35 eV/Å and two steps have gained under 0.03 eV.", "check_against_measurements": {"summary": "This method failed its comparison with measurements on such contacts. Against 47 published barriers of cleanly laid contacts on III–V crystals, nearly all pure metals and two on an antimony-covered face, it was 0.30 eV off (root mean square), and 0.19 eV too low on average. The difference between two contacts on one crystal was 0.22 eV off, which is worse than the 0.17 eV of predicting none, though the difference between two semiconductors under one metal did beat that. These compounds, the ordered alloys and interface energies are unchecked. So these values are this method's, and aren't known to be a real contact's.", "properties": {}}, "notes": ["every interface is clean and at 0 K; the search lets the outer 3 to 4 Å of each crystal mix, which for a reactive metal can take up most or all of the contact, as that may be only 11 Å thick", "the search is short and can miss the lowest arrangement, and the barriers have no image lowering or band bending", "the k-mesh is shifted to leave out the zone's centre, so states at a band's very edge aren't sampled; a negative barrier means that the Fermi level lies in the band, and its size is rough", "VASP supplied the band edges' small steps from the k-mesh to the true extrema, and the spin–orbit shift"], "caution": "Some of these results are doubtful; see the notes after them.", "electron_barrier_eV": 0.45, "hole_barrier_eV": 0.89, "hse06_band_gap_eV": 1.34, "interface_energy_J_per_m2": 0.03, "interface_energy_with_no_reservoir_J_per_m2": 0.4, "values_are": "means over the cells", "cells_without_a_result": 0, "barrier_standard_error_eV": 0.07, "barrier_standard_error_is": "from the 0.14 eV by which such a contact's cells usually scatter", "chemical_potentials_against_the_elements_eV": {"In": -0.38, "P": -0.38, "V": -0.42, "Pd": -0.21}, "cells": [{"contact_face": "(001)", "contact_strains_percent": [5.0, -2.9], "area_angstrom2": 104.6, "formula": "In49P54Pd80V30", "electron_barrier_eV": 0.43, "hole_barrier_eV": 0.91, "interface_energy_J_per_m2": -0.2, "rough_electron_barriers_at_the_semiconductors_upper_and_lower_faces_from_the_field_in_its_middle_eV": [0.51, 0.35], "k_mesh": [4, 2, 1], "largest_force_eV_per_angstrom": 0.041, "relaxation_settled": true, "thickest_mixed_layer_angstrom": 4.8, "contact_atoms": 110, "contact_atoms_over_3.6_angstrom_from_the_semiconductors": 36, "structure_from_the_learned_potential": {"lattice_angstrom": [[-8.349, 0.0, 0.0], [-4.174, -12.523, 0.0], [-3.792, -4.957, 38.892]], "species": ["V", "V", "V", "V", "V", "V", "V", "V", "V", "V", "P", "P", "Pd", "Pd", "Pd", "Pd", "Pd", "Pd", "P", "P", "Pd", "P", "P", "Pd", "Pd", "Pd", "Pd", "Pd", "Pd", "Pd", "Pd", "Pd", "Pd", "Pd", "Pd", "In", "Pd", "In", "In", "In", "Pd", "In", "Pd", "In", "P", "P", "P", "P", "P", "P", "In", "In", "In", "In", "In", "In", "P", "P", "P", "P", "P", "P", "In", "In", "In", "In", "In", "In", "P", "P", "P", "P", "P", "P", "In", "In", "In", "In", "In", "In", "P", "P", "P", "P", "P", "P", "In", "In", "In", "In", "In", "In", "P", "P", "P", "P", "P", "P", "In", "In", "In", "In", "In", "In", "P", "P", "P", "P", "P", "P", "In", "In", "In", "In", "In", "In", "P", "P", "P", "P", "P", "P", "In", "Pd", "Pd", "In", "In", "In", "Pd", "Pd", "In", "In", "Pd", "P", "P", "In", "Pd", "Pd", "Pd", "Pd", "Pd", "Pd", "P", "Pd", "Pd", "Pd", "Pd", "Pd", "Pd", "Pd", "P", "P", "P", "V", "V", "V", "V", "V", "V", "V", "V", "V", "V", "Pd", "Pd", "Pd", "Pd", "Pd", "Pd", "Pd", "Pd", "Pd", "Pd", "Pd", "Pd", "Pd", "Pd", "Pd", "Pd", "Pd", "Pd", "Pd", "Pd", "V", "V", "V", "V", "V", "V", "V", "V", "V", "V", "Pd", "Pd", "Pd", "Pd", "Pd", "Pd", "Pd", "Pd", "Pd", "Pd", "Pd", "Pd", "Pd", "Pd", "Pd", "Pd", "Pd", "Pd", "Pd", "Pd"], "cartesian_positions_angstrom": [[-2.494, -4.732, -15.656], [-5.4, -8.555, -15.614], [-9.956, -7.171, -15.567], [-8.001, -0.711, -15.507], [-4.592, -10.953, -15.59], [-7.025, -3.45, -15.506], [-3.321, -2.109, -15.445], [-6.21, -5.956, -15.482], [-9.207, -9.671, -15.538], [-8.423, -12.186, -15.55], [-7.095, -10.378, -14.605], [-10.734, -11.514, -14.448], [-4.672, -4.012, -14.082], [-6.091, -12.471, -14.083], [-8.688, -5.165, -14.038], [-7.522, -7.932, -14.069], [-11.502, -9.232, -14.057], [-5.817, -1.354, -14.011], [-2.322, -3.782, -13.593], [-5.004, -7.457, -13.636], [-8.794, -2.294, -13.566], [-9.713, -7.853, -13.412], [-6.788, -3.515, -13.159], [-3.053, -6.189, -13.151], [-5.63, -9.782, -12.97], [-8.934, -10.957, -12.983], [-3.277, -1.817, -12.77], [-6.268, -5.776, -12.684], [-11.865, -12.32, -12.462], [-8.694, -6.63, -11.627], [-10.475, -8.717, -11.39], [-5.193, -3.428, -11.332], [-2.348, -3.998, -11.267], [-6.807, -11.822, -11.298], [-7.986, -3.922, -11.228], [-5.087, -0.594, -11.338], [-4.851, -7.752, -11.217], [-7.728, -9.246, -11.089], [-1.158, -1.554, -10.894], [-4.493, -10.48, -10.642], [-10.295, -10.96, -10.058], [-2.694, -6.434, -10.112], [-6.973, -1.737, -9.906], [-6.577, -6.015, -10.002], [-6.192, -12.362, -9.024], [-6.159, -8.346, -9.003], [-10.418, -8.837, -8.921], [-2.191, -4.216, -8.92], [-6.26, -3.726, -8.941], [-6.218, -0.088, -8.55], [-8.322, -8.356, -7.452], [-8.406, -4.146, -7.469], [-4.136, -8.402, -7.366], [-4.216, -4.093, -7.39], [-3.985, 0.008, -7.367], [-0.086, -0.015, -7.336], [-8.343, -6.256, -5.965], [-8.382, -2.119, -5.89], [-4.183, -6.249, -5.95], [-4.153, -2.06, -5.866], [-8.319, -10.414, -5.907], [-4.186, -10.451, -5.861], [-6.262, -10.436, -4.428], [-6.262, -6.262, -4.428], [-10.436, -10.436, -4.428], [-2.087, -6.262, -4.428], [-2.087, -2.087, -4.428], [-6.262, -2.087, -4.428], [-6.262, -8.349, -2.952], [-6.262, -4.174, -2.952], [-10.436, -8.349, -2.952], [-2.087, -4.174, -2.952], [-6.262, -12.524, -2.952], [-10.436, -12.524, -2.952], [0.0, 0.0, -1.476], [-4.174, -8.349, -1.476], [-4.174, 0.0, -1.476], [-8.349, -8.349, -1.476], [-8.349, -4.174, -1.476], [-4.174, -4.174, -1.476], [-4.174, -10.436, 0.0], [-4.174, -6.262, 0.0], [-8.349, -10.436, 0.0], [-8.349, -6.262, 0.0], [-8.349, -2.087, 0.0], [-4.174, -2.087, 0.0], [-6.262, -2.087, 1.476], [-10.436, -10.436, 1.476], [-2.087, -2.087, 1.476], [-6.262, -10.436, 1.476], [-6.262, -6.262, 1.476], [-2.087, -6.262, 1.476], [-10.436, -12.524, 2.952], [-10.436, -8.349, 2.952], [-6.262, -12.524, 2.952], [-6.262, -8.349, 2.952], [-6.262, -4.174, 2.952], [-2.087, -4.174, 2.952], [-4.174, -4.174, 4.428], [-4.174, 0.0, 4.428], [-8.349, -4.174, 4.428], [0.0, 0.0, 4.428], [-4.174, -8.349, 4.428], [-8.349, -8.349, 4.428], [-4.15, -2.08, 5.874], [-8.316, -10.44, 5.93], [-8.41, -2.09, 5.865], [-4.213, -10.438, 5.946], [-4.202, -6.271, 5.892], [-8.29, -6.254, 5.918], [-2.086, -6.3, 7.296], [-2.099, -2.024, 7.41], [-6.222, -6.302, 7.484], [-6.296, -2.12, 7.253], [-10.43, -10.399, 7.376], [-6.274, -10.473, 7.53], [-2.131, -4.172, 8.761], [-5.939, -4.11, 8.806], [-6.348, -0.058, 8.739], [-10.371, -8.284, 8.862], [-6.495, -8.376, 9.026], [-1.958, -0.068, 9.069], [-8.232, -4.329, 9.816], [-8.191, -0.315, 10.111], [-8.513, -8.061, 10.264], [-4.509, -0.86, 10.274], [-4.08, -7.687, 10.305], [-3.203, -3.77, 11.042], [-6.007, -9.415, 11.152], [-5.87, -3.534, 11.147], [-3.535, -10.538, 11.251], [-8.555, -10.449, 11.545], [-6.42, -12.312, 11.417], [-9.43, -6.419, 11.691], [-5.682, -5.874, 11.739], [-8.697, -1.97, 12.142], [-10.289, -12.413, 12.412], [-3.324, -6.042, 12.405], [-10.299, -8.641, 12.561], [-8.019, -4.68, 12.497], [-7.221, -7.44, 12.685], [-4.146, -1.92, 12.718], [-5.86, -10.603, 13.178], [-2.019, -3.764, 13.764], [-4.707, -7.905, 13.909], [-7.8, -11.803, 13.897], [-6.616, -2.649, 13.87], [-3.642, -10.482, 13.966], [-5.624, -5.254, 13.941], [-9.455, -6.436, 14.062], [-8.631, -8.901, 14.342], [-7.304, -0.311, 14.374], [-2.634, -1.493, 14.356], [-5.406, -12.172, 15.244], [-6.398, -9.544, 15.187], [-5.06, -0.912, 15.314], [-7.972, -4.58, 15.287], [-4.27, -3.317, 15.284], [-3.393, -5.912, 15.31], [-10.848, -8.43, 15.374], [-8.817, -2.042, 15.358], [-7.091, -7.086, 15.381], [-9.911, -10.864, 15.384], [-6.516, -2.742, 16.592], [-2.754, -1.498, 16.717], [-7.304, -0.211, 16.758], [-5.666, -5.23, 16.607], [-1.932, -4.013, 16.519], [-8.559, -8.979, 16.772], [-4.828, -7.742, 16.607], [-9.426, -6.485, 16.69], [-7.696, -11.496, 16.62], [-3.995, -10.24, 16.627], [-4.212, -3.372, 17.984], [-8.806, -2.126, 18.008], [-5.017, -0.85, 18.016], [-3.388, -5.872, 18.018], [-7.965, -4.613, 17.982], [-6.253, -9.617, 18.032], [-10.897, -8.372, 18.054], [-7.09, -7.098, 18.072], [-5.443, -12.128, 18.023], [-10.014, -10.862, 18.053], [-1.914, -4.013, 19.292], [-6.503, -2.735, 19.281], [-2.735, -1.483, 19.373], [-9.425, -6.505, 19.387], [-5.673, -5.233, 19.367], [-3.966, -10.258, 19.359], [-8.575, -8.979, 19.408], [-4.826, -7.748, 19.395], [-7.322, -0.234, 19.392], [-7.731, -11.486, 19.355], [-4.204, -3.364, 20.638], [-8.805, -2.103, 20.655], [-5.013, -0.843, 20.653], [-3.395, -5.879, 20.696], [-7.981, -4.636, 20.64], [-6.256, -9.613, 20.68], [-10.884, -8.368, 20.709], [-7.113, -7.128, 20.744], [-5.439, -12.114, 20.674], [-10.02, -10.871, 20.719], [-1.91, -3.987, 21.967], [-6.511, -2.746, 21.918], [-2.725, -1.47, 22.078], [-9.425, -6.507, 22.15], [-5.7, -5.255, 22.106], [-3.933, -10.234, 22.146], [-8.577, -9.006, 22.127], [-4.798, -7.729, 22.271], [-7.314, -0.227, 22.089], [-7.75, -11.521, 22.176]]}, "structure_relaxed_in_r2scan": {"lattice_angstrom": [[-8.349, 0.0, 0.0], [-4.174, -12.523, 0.0], [-3.826, -4.971, 38.949]], "species": ["V", "V", "V", "V", "V", "V", "V", "V", "V", "V", "P", "P", "Pd", "Pd", "Pd", "Pd", "Pd", "Pd", "P", "P", "Pd", "P", "P", "Pd", "Pd", "Pd", "Pd", "Pd", "Pd", "Pd", "Pd", "Pd", "Pd", "Pd", "Pd", "In", "Pd", "In", "In", "In", "Pd", "In", "Pd", "In", "P", "P", "P", "P", "P", "P", "In", "In", "In", "In", "In", "In", "P", "P", "P", "P", "P", "P", "In", "In", "In", "In", "In", "In", "P", "P", "P", "P", "P", "P", "In", "In", "In", "In", "In", "In", "P", "P", "P", "P", "P", "P", "In", "In", "In", "In", "In", "In", "P", "P", "P", "P", "P", "P", "In", "In", "In", "In", "In", "In", "P", "P", "P", "P", "P", "P", "In", "In", "In", "In", "In", "In", "P", "P", "P", "P", "P", "P", "In", "Pd", "Pd", "In", "In", "In", "Pd", "Pd", "In", "In", "Pd", "P", "P", "In", "Pd", "Pd", "Pd", "Pd", "Pd", "Pd", "P", "Pd", "Pd", "Pd", "Pd", "Pd", "Pd", "Pd", "P", "P", "P", "V", "V", "V", "V", "V", "V", "V", "V", "V", "V", "Pd", "Pd", "Pd", "Pd", "Pd", "Pd", "Pd", "Pd", "Pd", "Pd", "Pd", "Pd", "Pd", "Pd", "Pd", "Pd", "Pd", "Pd", "Pd", "Pd", "V", "V", "V", "V", "V", "V", "V", "V", "V", "V", "Pd", "Pd", "Pd", "Pd", "Pd", "Pd", "Pd", "Pd", "Pd", "Pd", "Pd", "Pd", "Pd", "Pd", "Pd", "Pd", "Pd", "Pd", "Pd", "Pd"], "cartesian_positions_angstrom": [[-2.475, -4.626, -15.703], [-5.399, -8.478, -15.664], [-9.902, -7.161, -15.603], [-7.969, -0.707, -15.573], [-4.571, -10.933, -15.62], [-7.022, -3.413, -15.538], [-3.303, -2.155, -15.492], [-6.152, -6.02, -15.522], [-9.225, -9.676, -15.575], [-8.394, -12.172, -15.601], [-7.062, -10.371, -14.685], [-10.717, -11.491, -14.516], [-4.706, -3.981, -14.125], [-6.057, -12.47, -14.145], [-8.688, -5.123, -14.101], [-7.545, -7.938, -14.114], [-11.535, -9.216, -14.073], [-5.802, -1.31, -14.085], [-2.383, -3.847, -13.583], [-5.082, -7.502, -13.589], [-8.846, -2.306, -13.665], [-9.746, -7.87, -13.424], [-6.819, -3.48, -13.191], [-3.114, -6.222, -13.232], [-5.638, -9.805, -13.0], [-8.913, -10.897, -13.026], [-3.252, -1.816, -12.823], [-6.303, -5.763, -12.717], [-11.882, -12.236, -12.554], [-8.754, -6.571, -11.728], [-10.416, -8.764, -11.358], [-5.204, -3.348, -11.431], [-2.312, -3.979, -11.285], [-6.834, -11.882, -11.387], [-7.937, -3.858, -11.182], [-5.127, -0.561, -11.461], [-4.84, -7.754, -11.22], [-7.701, -9.224, -11.142], [-1.079, -1.524, -11.004], [-4.578, -10.494, -10.636], [-10.42, -11.062, -10.023], [-2.678, -6.431, -10.164], [-6.894, -1.65, -9.845], [-6.648, -6.055, -10.05], [-6.104, -12.348, -9.062], [-6.165, -8.354, -8.986], [-10.414, -8.93, -8.921], [-2.203, -4.232, -8.929], [-6.314, -3.725, -8.96], [-6.169, -0.082, -8.395], [-8.327, -8.38, -7.446], [-8.428, -4.15, -7.465], [-4.123, -8.411, -7.373], [-4.239, -4.096, -7.418], [-3.872, 0.004, -7.374], [-0.08, -0.024, -7.289], [-8.349, -6.262, -5.972], [-8.384, -2.137, -5.879], [-4.185, -6.251, -5.966], [-4.148, -2.069, -5.881], [-8.311, -10.43, -5.906], [-4.189, -10.443, -5.852], [-6.262, -10.436, -4.428], [-6.262, -6.262, -4.428], [-10.436, -10.436, -4.428], [-2.087, -6.262, -4.428], [-2.087, -2.087, -4.428], [-6.262, -2.087, -4.428], [-6.262, -8.349, -2.952], [-6.262, -4.174, -2.952], [-10.436, -8.349, -2.952], [-2.087, -4.174, -2.952], [-6.262, -12.524, -2.952], [-10.436, -12.524, -2.952], [0.0, 0.0, -1.476], [-4.174, -8.349, -1.476], [-4.174, 0.0, -1.476], [-8.349, -8.349, -1.476], [-8.349, -4.174, -1.476], [-4.174, -4.174, -1.476], [-4.174, -10.436, 0.0], [-4.174, -6.262, 0.0], [-8.349, -10.436, 0.0], [-8.349, -6.262, 0.0], [-8.349, -2.087, 0.0], [-4.174, -2.087, 0.0], [-6.262, -2.087, 1.476], [-10.436, -10.436, 1.476], [-2.087, -2.087, 1.476], [-6.262, -10.436, 1.476], [-6.262, -6.262, 1.476], [-2.087, -6.262, 1.476], [-10.436, -12.524, 2.952], [-10.436, -8.349, 2.952], [-6.262, -12.524, 2.952], [-6.262, -8.349, 2.952], [-6.262, -4.174, 2.952], [-2.087, -4.174, 2.952], [-4.174, -4.174, 4.428], [-4.174, 0.0, 4.428], [-8.349, -4.174, 4.428], [0.0, 0.0, 4.428], [-4.174, -8.349, 4.428], [-8.349, -8.349, 4.428], [-4.154, -2.073, 5.893], [-8.296, -10.439, 5.917], [-8.405, -2.088, 5.872], [-4.206, -10.437, 5.942], [-4.208, -6.27, 5.889], [-8.25, -6.251, 5.916], [-2.067, -6.294, 7.244], [-2.086, -2.013, 7.424], [-6.196, -6.318, 7.523], [-6.305, -2.105, 7.28], [-10.41, -10.393, 7.345], [-6.262, -10.485, 7.527], [-2.16, -4.179, 8.742], [-5.99, -4.11, 8.846], [-6.275, -0.022, 8.748], [-10.305, -8.272, 8.806], [-6.462, -8.408, 9.035], [-1.957, -0.056, 9.079], [-8.279, -4.488, 9.819], [-8.141, -0.342, 10.083], [-8.476, -7.994, 10.252], [-4.417, -0.797, 10.276], [-3.975, -7.671, 10.276], [-3.257, -3.815, 11.012], [-5.919, -9.31, 11.201], [-5.934, -3.521, 11.195], [-3.494, -10.574, 11.214], [-8.495, -10.418, 11.508], [-6.309, -12.207, 11.444], [-9.442, -6.449, 11.716], [-5.663, -5.887, 11.786], [-8.709, -1.995, 12.127], [-10.241, -12.41, 12.441], [-3.337, -6.068, 12.4], [-10.272, -8.697, 12.576], [-8.063, -4.677, 12.531], [-7.222, -7.398, 12.725], [-4.14, -1.93, 12.686], [-5.849, -10.539, 13.188], [-2.053, -3.779, 13.774], [-4.709, -7.952, 13.926], [-7.764, -11.803, 13.871], [-6.624, -2.638, 13.867], [-3.636, -10.518, 13.949], [-5.651, -5.273, 13.96], [-9.484, -6.454, 14.075], [-8.629, -8.917, 14.371], [-7.318, -0.345, 14.359], [-2.659, -1.521, 14.368], [-5.414, -12.189, 15.252], [-6.398, -9.56, 15.216], [-5.041, -0.928, 15.308], [-7.988, -4.6, 15.293], [-4.269, -3.339, 15.282], [-3.412, -5.964, 15.321], [-10.873, -8.428, 15.379], [-8.829, -2.073, 15.371], [-7.129, -7.086, 15.408], [-9.91, -10.907, 15.383], [-6.519, -2.754, 16.581], [-2.757, -1.513, 16.714], [-7.312, -0.22, 16.709], [-5.688, -5.252, 16.61], [-1.952, -4.035, 16.522], [-8.573, -8.991, 16.762], [-4.853, -7.77, 16.603], [-9.441, -6.491, 16.702], [-7.71, -11.506, 16.619], [-4.003, -10.253, 16.61], [-4.236, -3.386, 17.982], [-8.807, -2.137, 17.997], [-5.034, -0.867, 18.003], [-3.409, -5.881, 18.025], [-7.979, -4.618, 17.991], [-6.264, -9.631, 18.038], [-10.916, -8.383, 18.043], [-7.107, -7.112, 18.082], [-5.445, -12.137, 18.001], [-10.031, -10.876, 18.045], [-1.922, -4.021, 19.287], [-6.512, -2.736, 19.298], [-2.74, -1.486, 19.381], [-9.439, -6.507, 19.39], [-5.694, -5.247, 19.375], [-3.975, -10.273, 19.354], [-8.584, -9.0, 19.414], [-4.838, -7.752, 19.391], [-7.336, -0.236, 19.378], [-7.738, -11.494, 19.355], [-4.209, -3.369, 20.659], [-8.821, -2.106, 20.671], [-5.014, -0.843, 20.658], [-3.409, -5.89, 20.712], [-7.994, -4.648, 20.667], [-6.252, -9.616, 20.688], [-10.903, -8.378, 20.705], [-7.129, -7.139, 20.763], [-5.451, -12.124, 20.673], [-10.026, -10.88, 20.724], [-1.921, -3.987, 21.982], [-6.522, -2.749, 21.928], [-2.756, -1.459, 22.092], [-9.449, -6.522, 22.141], [-5.706, -5.269, 22.111], [-3.945, -10.243, 22.154], [-8.603, -9.026, 22.133], [-4.792, -7.735, 22.255], [-7.338, -0.228, 22.083], [-7.719, -11.503, 22.184]]}}, {"contact_face": "(001)", "contact_strains_percent": [3.0, -1.0], "area_angstrom2": 104.6, "formula": "In49P54Pd81V30", "electron_barrier_eV": 0.53, "hole_barrier_eV": 0.8, "interface_energy_J_per_m2": 0.15, "k_mesh": [4, 2, 1], "largest_force_eV_per_angstrom": 0.112, "relaxation_settled": true, "thickest_mixed_layer_angstrom": 4.7, "contact_atoms": 111, "contact_atoms_over_3.6_angstrom_from_the_semiconductors": 47, "structure_from_the_learned_potential": {"lattice_angstrom": [[4.174, 8.349, 0.0], [-8.349, 8.349, 0.0], [4.371, 1.429, 39.57]], "species": ["V", "V", "V", "V", "V", "V", "V", "V", "V", "V", "P", "Pd", "Pd", "Pd", "Pd", "Pd", "Pd", "Pd", "Pd", "Pd", "P", "P", "Pd", "Pd", "Pd", "Pd", "Pd", "Pd", "In", "P", "Pd", "In", "P", "Pd", "In", "In", "Pd", "Pd", "In", "Pd", "In", "In", "Pd", "P", "P", "P", "P", "P", "P", "P", "In", "In", "In", "In", "In", "In", "P", "P", "P", "P", "P", "P", "In", "In", "In", "In", "In", "In", "P", "P", "P", "P", "P", "P", "In", "In", "In", "In", "In", "In", "P", "P", "P", "P", "P", "P", "In", "In", "In", "In", "In", "In", "P", "P", "P", "P", "P", "P", "In", "In", "In", "In", "In", "In", "P", "P", "P", "P", "P", "P", "In", "In", "In", "In", "In", "In", "P", "P", "P", "P", "P", "P", "In", "Pd", "In", "In", "In", "In", "Pd", "Pd", "In", "P", "P", "P", "Pd", "Pd", "P", "Pd", "Pd", "Pd", "Pd", "Pd", "Pd", "Pd", "Pd", "Pd", "Pd", "Pd", "Pd", "Pd", "Pd", "Pd", "P", "P", "V", "V", "V", "V", "V", "V", "V", "V", "V", "V", "Pd", "Pd", "Pd", "Pd", "Pd", "Pd", "Pd", "Pd", "Pd", "Pd", "Pd", "Pd", "Pd", "Pd", "Pd", "Pd", "Pd", "Pd", "Pd", "Pd", "V", "V", "V", "V", "V", "V", "V", "V", "V", "V", "Pd", "Pd", "Pd", "Pd", "Pd", "Pd", "Pd", "Pd", "Pd", "Pd", "Pd", "Pd", "Pd", "Pd", "Pd", "Pd", "Pd", "Pd", "Pd", "Pd"], "cartesian_positions_angstrom": [[-0.564, 11.239, -16.156], [-1.313, 4.417, -15.962], [-3.821, 9.467, -15.886], [0.773, 8.481, -15.987], [-1.716, 13.616, -15.799], [1.986, 6.234, -15.915], [-5.161, 12.291, -15.81], [-0.058, 2.021, -15.866], [-7.238, 8.145, -15.751], [-2.646, 7.288, -15.792], [2.892, 8.504, -14.819], [-0.439, 6.531, -14.599], [-3.913, 14.41, -14.506], [0.806, 4.093, -14.495], [-4.972, 7.427, -14.402], [-1.213, 9.328, -14.445], [1.428, 10.645, -14.466], [-5.942, 10.128, -14.323], [-3.05, 5.158, -14.233], [-3.139, 11.495, -14.28], [-0.716, 12.059, -14.096], [-3.457, 9.083, -13.58], [2.058, 6.881, -13.37], [-0.262, 1.711, -13.233], [-5.338, 12.666, -12.946], [-1.816, 13.652, -12.908], [-2.182, 7.257, -12.672], [-6.969, 7.996, -12.584], [0.31, 8.543, -12.218], [1.057, 3.276, -12.174], [-0.7, 11.046, -12.037], [-2.046, 3.55, -12.088], [-4.274, 14.718, -12.028], [-0.006, 5.42, -12.086], [-4.563, 7.023, -11.471], [-3.323, 11.987, -11.344], [-3.097, 9.379, -11.164], [2.953, 8.302, -11.13], [-5.796, 10.282, -10.4], [-2.538, 14.394, -10.227], [-1.687, 6.298, -10.177], [1.652, 6.092, -10.095], [1.167, 10.355, -10.059], [-1.247, 10.587, -9.751], [-2.113, 8.63, -8.912], [-6.312, 8.124, -9.023], [-2.124, 4.04, -8.961], [2.033, 8.457, -8.917], [-2.007, 12.541, -8.817], [-6.196, 12.342, -8.767], [-0.013, -0.001, -7.466], [-0.039, 4.068, -7.422], [-0.005, 8.37, -7.333], [0.108, 12.599, -7.341], [-4.295, 8.398, -7.442], [-4.128, 12.502, -7.319], [-0.004, 2.035, -5.897], [-0.014, 6.212, -5.945], [-0.001, 10.476, -5.884], [-4.159, 6.338, -5.906], [-4.179, 10.413, -5.878], [-4.163, 14.629, -5.92], [-6.262, 6.262, -4.428], [-6.262, 10.436, -4.428], [2.087, 6.262, -4.428], [-2.087, 2.087, -4.428], [-2.087, 6.262, -4.428], [-2.087, 10.436, -4.428], [-6.262, 8.349, -2.952], [2.087, 4.174, -2.952], [2.087, 8.349, -2.952], [-2.087, 4.174, -2.952], [-2.087, 8.349, -2.952], [-2.087, 12.524, -2.952], [0.0, 12.524, -1.476], [-4.174, 8.349, -1.476], [-4.174, 12.524, -1.476], [0.0, 0.0, -1.476], [0.0, 4.174, -1.476], [0.0, 8.349, -1.476], [-4.174, 6.262, 0.0], [-4.174, 10.436, 0.0], [-4.174, 14.611, 0.0], [0.0, 2.087, 0.0], [0.0, 6.262, 0.0], [0.0, 10.436, 0.0], [-2.087, 2.087, 1.476], [-2.087, 6.262, 1.476], [-2.087, 10.436, 1.476], [-2.087, 14.611, 1.476], [-6.262, 10.436, 1.476], [2.087, 6.262, 1.476], [-2.087, 4.174, 2.952], [-2.087, 8.349, 2.952], [-2.087, 12.524, 2.952], [-6.262, 8.349, 2.952], [2.087, 4.174, 2.952], [2.087, 8.349, 2.952], [0.0, 0.0, 4.428], [0.0, 4.174, 4.428], [0.0, 8.349, 4.428], [-4.174, 4.174, 4.428], [-4.174, 8.349, 4.428], [-4.174, 12.524, 4.428], [-0.032, 2.093, 5.894], [0.069, 6.265, 5.935], [-0.01, 10.436, 5.873], [-4.169, 6.249, 5.912], [-4.147, 10.44, 5.876], [-4.236, 14.608, 5.934], [-2.119, 14.506, 7.348], [-6.255, 10.449, 7.3], [2.087, 6.24, 7.572], [-2.134, 2.029, 7.372], [-2.042, 6.266, 7.355], [-2.068, 10.465, 7.372], [-6.228, 8.326, 8.687], [-2.096, 4.17, 8.797], [-2.039, 8.369, 8.815], [2.026, 8.414, 9.013], [-2.243, 12.484, 8.94], [-6.148, 12.415, 8.983], [-0.056, 3.358, 10.172], [-4.155, 11.663, 10.129], [-0.04, 12.592, 10.247], [-4.183, 8.775, 10.142], [-8.131, 8.344, 10.357], [-0.318, 8.587, 10.706], [2.218, 9.641, 11.161], [2.174, 4.646, 11.421], [-3.476, 13.986, 11.398], [-3.827, 6.668, 11.849], [0.704, 6.381, 11.917], [-5.365, 10.674, 11.925], [-5.992, 7.692, 12.272], [-0.238, 10.797, 12.276], [-2.291, 3.238, 12.315], [0.809, 1.713, 12.464], [-2.668, 9.257, 12.56], [-1.573, 6.792, 12.66], [2.899, 7.214, 12.684], [-0.304, 4.294, 12.738], [-1.044, 13.359, 12.81], [-3.537, 11.801, 12.966], [-5.088, 9.729, 14.063], [-6.208, 12.274, 14.114], [-1.493, 1.996, 14.088], [-2.697, 4.663, 14.112], [-0.308, 8.876, 14.173], [-3.26, 14.32, 14.174], [-3.92, 7.189, 14.155], [0.727, 6.346, 14.228], [-1.635, 11.259, 14.285], [4.086, 8.252, 14.409], [-2.754, 9.337, 15.404], [-1.608, 6.903, 15.472], [0.966, 1.803, 15.474], [-0.27, 4.169, 15.502], [-4.958, 5.058, 15.529], [-6.198, 7.78, 15.532], [2.978, 6.074, 15.576], [0.409, 11.073, 15.572], [1.833, 8.334, 15.595], [-3.984, 11.85, 15.545], [-5.059, 9.784, 16.763], [-3.011, 13.935, 16.844], [2.003, 3.905, 16.786], [4.092, 8.076, 16.93], [0.655, 6.347, 16.865], [-1.386, 2.211, 16.795], [-0.524, 8.87, 16.848], [-2.587, 4.765, 16.779], [-1.807, 11.4, 16.894], [-3.869, 7.249, 16.792], [0.973, 1.822, 18.254], [2.999, 5.974, 18.268], [-0.327, 4.268, 18.238], [1.758, 8.465, 18.274], [-1.604, 6.805, 18.299], [0.522, 11.002, 18.26], [-2.826, 9.314, 18.288], [-4.875, 5.166, 18.273], [-4.084, 11.844, 18.28], [-6.108, 7.688, 18.268], [-1.363, 2.194, 19.579], [0.713, 6.392, 19.602], [-2.626, 4.718, 19.616], [-0.533, 8.887, 19.598], [-3.844, 7.26, 19.644], [-1.778, 11.452, 19.608], [-5.094, 9.75, 19.604], [-3.031, 13.946, 19.586], [1.977, 3.87, 19.596], [4.064, 8.045, 19.601], [0.925, 1.777, 20.918], [2.994, 5.942, 20.924], [-0.328, 4.322, 20.87], [1.709, 8.485, 20.935], [-1.534, 6.793, 20.968], [0.488, 10.968, 20.926], [-2.76, 9.379, 20.95], [-4.904, 5.192, 20.942], [-4.035, 11.851, 20.933], [-6.148, 7.658, 20.929], [-1.358, 2.217, 22.353], [0.791, 6.453, 22.5], [-2.7, 4.718, 22.447], [-0.591, 8.87, 22.479], [-3.784, 7.278, 22.414], [-1.717, 11.486, 22.474], [-5.078, 9.744, 22.286], [-3.02, 13.931, 22.389], [1.96, 3.864, 22.371], [3.996, 8.009, 22.321]]}, "structure_relaxed_in_r2scan": {"lattice_angstrom": [[4.174, 8.349, 0.0], [-8.349, 8.349, 0.0], [4.373, 1.411, 39.567]], "species": ["V", "V", "V", "V", "V", "V", "V", "V", "V", "V", "P", "Pd", "Pd", "Pd", "Pd", "Pd", "Pd", "Pd", "Pd", "Pd", "P", "P", "Pd", "Pd", "Pd", "Pd", "Pd", "Pd", "In", "P", "Pd", "In", "P", "Pd", "In", "In", "Pd", "Pd", "In", "Pd", "In", "In", "Pd", "P", "P", "P", "P", "P", "P", "P", "In", "In", "In", "In", "In", "In", "P", "P", "P", "P", "P", "P", "In", "In", "In", "In", "In", "In", "P", "P", "P", "P", "P", "P", "In", "In", "In", "In", "In", "In", "P", "P", "P", "P", "P", "P", "In", "In", "In", "In", "In", "In", "P", "P", "P", "P", "P", "P", "In", "In", "In", "In", "In", "In", "P", "P", "P", "P", "P", "P", "In", "In", "In", "In", "In", "In", "P", "P", "P", "P", "P", "P", "In", "Pd", "In", "In", "In", "In", "Pd", "Pd", "In", "P", "P", "P", "Pd", "Pd", "P", "Pd", "Pd", "Pd", "Pd", "Pd", "Pd", "Pd", "Pd", "Pd", "Pd", "Pd", "Pd", "Pd", "Pd", "Pd", "P", "P", "V", "V", "V", "V", "V", "V", "V", "V", "V", "V", "Pd", "Pd", "Pd", "Pd", "Pd", "Pd", "Pd", "Pd", "Pd", "Pd", "Pd", "Pd", "Pd", "Pd", "Pd", "Pd", "Pd", "Pd", "Pd", "Pd", "V", "V", "V", "V", "V", "V", "V", "V", "V", "V", "Pd", "Pd", "Pd", "Pd", "Pd", "Pd", "Pd", "Pd", "Pd", "Pd", "Pd", "Pd", "Pd", "Pd", "Pd", "Pd", "Pd", "Pd", "Pd", "Pd"], "cartesian_positions_angstrom": [[-0.579, 11.276, -16.148], [-1.318, 4.524, -15.934], [-3.826, 9.46, -15.903], [0.756, 8.521, -15.961], [-1.66, 13.591, -15.811], [2.002, 6.239, -15.921], [-5.139, 12.288, -15.84], [-0.075, 2.058, -15.892], [-7.24, 8.139, -15.811], [-2.69, 7.298, -15.81], [2.896, 8.545, -14.827], [-0.435, 6.575, -14.596], [-3.869, 14.429, -14.509], [0.838, 4.088, -14.509], [-5.021, 7.432, -14.448], [-1.207, 9.355, -14.418], [1.455, 10.674, -14.442], [-5.924, 10.134, -14.354], [-3.079, 5.167, -14.228], [-3.164, 11.493, -14.283], [-0.674, 11.983, -14.059], [-3.5, 9.098, -13.583], [2.087, 6.88, -13.418], [-0.232, 1.686, -13.247], [-5.341, 12.688, -12.923], [-1.794, 13.627, -12.951], [-2.208, 7.29, -12.677], [-6.901, 8.034, -12.542], [0.337, 8.521, -12.227], [1.008, 3.341, -12.205], [-0.708, 11.039, -11.998], [-1.987, 3.562, -12.08], [-4.226, 14.736, -12.125], [-0.014, 5.525, -12.079], [-4.562, 6.98, -11.465], [-3.313, 12.006, -11.366], [-3.12, 9.415, -11.159], [2.95, 8.182, -11.095], [-5.777, 10.308, -10.465], [-2.623, 14.404, -10.247], [-1.709, 6.319, -10.164], [1.604, 6.078, -10.044], [1.188, 10.364, -10.079], [-1.26, 10.546, -9.729], [-2.102, 8.611, -8.858], [-6.317, 8.153, -9.041], [-2.137, 4.05, -8.97], [2.032, 8.473, -8.903], [-2.031, 12.515, -8.83], [-6.19, 12.313, -8.782], [-0.014, -0.005, -7.466], [-0.042, 4.049, -7.44], [0.019, 8.344, -7.303], [0.09, 12.591, -7.348], [-4.31, 8.386, -7.445], [-4.137, 12.497, -7.309], [-0.004, 2.03, -5.897], [-0.012, 6.184, -5.936], [-0.002, 10.471, -5.89], [-4.166, 6.33, -5.909], [-4.181, 10.403, -5.879], [-4.164, 14.628, -5.919], [-6.262, 6.262, -4.428], [-6.262, 10.436, -4.428], [2.087, 6.262, -4.428], [-2.087, 2.087, -4.428], [-2.087, 6.262, -4.428], [-2.087, 10.436, -4.428], [-6.262, 8.349, -2.952], [2.087, 4.174, -2.952], [2.087, 8.349, -2.952], [-2.087, 4.174, -2.952], [-2.087, 8.349, -2.952], [-2.087, 12.524, -2.952], [0.0, 12.524, -1.476], [-4.174, 8.349, -1.476], [-4.174, 12.524, -1.476], [0.0, 0.0, -1.476], [0.0, 4.174, -1.476], [0.0, 8.349, -1.476], [-4.174, 6.262, 0.0], [-4.174, 10.436, 0.0], [-4.174, 14.611, 0.0], [0.0, 2.087, 0.0], [0.0, 6.262, 0.0], [0.0, 10.436, 0.0], [-2.087, 2.087, 1.476], [-2.087, 6.262, 1.476], [-2.087, 10.436, 1.476], [-2.087, 14.611, 1.476], [-6.262, 10.436, 1.476], [2.087, 6.262, 1.476], [-2.087, 4.174, 2.952], [-2.087, 8.349, 2.952], [-2.087, 12.524, 2.952], [-6.262, 8.349, 2.952], [2.087, 4.174, 2.952], [2.087, 8.349, 2.952], [0.0, 0.0, 4.428], [0.0, 4.174, 4.428], [0.0, 8.349, 4.428], [-4.174, 4.174, 4.428], [-4.174, 8.349, 4.428], [-4.174, 12.524, 4.428], [-0.025, 2.096, 5.898], [0.067, 6.269, 5.923], [-0.003, 10.438, 5.878], [-4.168, 6.252, 5.909], [-4.137, 10.444, 5.883], [-4.228, 14.609, 5.934], [-2.11, 14.51, 7.354], [-6.245, 10.448, 7.304], [2.084, 6.238, 7.551], [-2.126, 2.046, 7.38], [-2.039, 6.276, 7.342], [-2.058, 10.473, 7.382], [-6.224, 8.328, 8.697], [-2.056, 4.195, 8.803], [-2.06, 8.374, 8.827], [2.021, 8.402, 8.991], [-2.212, 12.499, 8.954], [-6.152, 12.431, 8.969], [-0.047, 3.339, 10.181], [-4.16, 11.672, 10.133], [0.007, 12.609, 10.245], [-4.198, 8.775, 10.194], [-8.14, 8.32, 10.342], [-0.283, 8.547, 10.664], [2.218, 9.65, 11.151], [2.138, 4.662, 11.401], [-3.505, 13.966, 11.423], [-3.911, 6.649, 11.856], [0.676, 6.384, 11.944], [-5.365, 10.722, 11.928], [-6.075, 7.629, 12.358], [-0.231, 10.778, 12.233], [-2.272, 3.199, 12.355], [0.811, 1.708, 12.414], [-2.695, 9.243, 12.571], [-1.598, 6.765, 12.612], [2.9, 7.206, 12.708], [-0.283, 4.272, 12.779], [-1.058, 13.293, 12.892], [-3.488, 11.763, 12.985], [-5.116, 9.732, 14.054], [-6.181, 12.325, 14.095], [-1.44, 1.972, 14.103], [-2.668, 4.644, 14.138], [-0.385, 8.901, 14.159], [-3.295, 14.276, 14.188], [-3.932, 7.147, 14.135], [0.683, 6.391, 14.234], [-1.591, 11.187, 14.301], [4.083, 8.257, 14.438], [-2.801, 9.263, 15.407], [-1.623, 6.906, 15.498], [0.967, 1.852, 15.459], [-0.24, 4.193, 15.508], [-4.907, 5.015, 15.538], [-6.192, 7.764, 15.509], [2.938, 6.121, 15.575], [0.472, 11.053, 15.602], [1.804, 8.345, 15.584], [-4.014, 11.839, 15.552], [-5.08, 9.775, 16.754], [-3.013, 13.931, 16.837], [2.023, 3.905, 16.767], [4.099, 8.084, 16.9], [0.654, 6.357, 16.871], [-1.376, 2.212, 16.788], [-0.533, 8.881, 16.84], [-2.576, 4.758, 16.792], [-1.822, 11.386, 16.843], [-3.886, 7.234, 16.777], [0.968, 1.83, 18.242], [3.005, 5.982, 18.253], [-0.316, 4.264, 18.233], [1.757, 8.468, 18.263], [-1.617, 6.812, 18.291], [0.52, 10.997, 18.248], [-2.838, 9.309, 18.27], [-4.89, 5.153, 18.26], [-4.075, 11.844, 18.276], [-6.116, 7.69, 18.259], [-1.362, 2.183, 19.584], [0.71, 6.381, 19.596], [-2.618, 4.715, 19.609], [-0.544, 8.89, 19.589], [-3.855, 7.268, 19.631], [-1.776, 11.448, 19.612], [-5.103, 9.762, 19.598], [-3.037, 13.958, 19.593], [1.99, 3.875, 19.597], [4.068, 8.047, 19.604], [0.928, 1.789, 20.926], [2.999, 5.954, 20.926], [-0.323, 4.314, 20.872], [1.704, 8.487, 20.936], [-1.541, 6.788, 20.96], [0.489, 10.97, 20.925], [-2.785, 9.373, 20.948], [-4.9, 5.189, 20.94], [-4.04, 11.852, 20.952], [-6.139, 7.658, 20.941], [-1.352, 2.212, 22.367], [0.791, 6.442, 22.478], [-2.689, 4.7, 22.434], [-0.597, 8.868, 22.443], [-3.783, 7.271, 22.411], [-1.734, 11.483, 22.457], [-5.098, 9.753, 22.321], [-3.026, 13.936, 22.388], [1.959, 3.893, 22.38], [4.005, 8.031, 22.316]]}}, {"contact_face": "(010)", "contact_strains_percent": [2.4, 1.1], "area_angstrom2": 69.7, "formula": "In34P36Pd42V18", "electron_barrier_eV": 0.38, "hole_barrier_eV": 0.96, "interface_energy_J_per_m2": 0.21, "rough_electron_barriers_at_the_semiconductors_upper_and_lower_faces_from_the_field_in_its_middle_eV": [0.22, 0.54], "k_mesh": [4, 4, 1], "largest_force_eV_per_angstrom": 0.094, "relaxation_settled": true, "thickest_mixed_layer_angstrom": 2.7, "contact_atoms": 60, "contact_atoms_over_3.6_angstrom_from_the_semiconductors": 25, "structure_from_the_learned_potential": {"lattice_angstrom": [[8.349, 0.0, 0.0], [0.0, 8.349, 0.0], [3.346, 1.908, 37.334]], "species": ["V", "Pd", "V", "Pd", "V", "Pd", "Pd", "Pd", "Pd", "P", "V", "P", "In", "Pd", "P", "Pd", "Pd", "Pd", "Pd", "Pd", "P", "In", "In", "In", "In", "P", "P", "P", "P", "In", "In", "In", "In", "P", "P", "P", "P", "In", "In", "In", "In", "P", "P", "P", "P", "In", "In", "In", "In", "P", "P", "P", "P", "In", "In", "In", "In", "P", "P", "P", "P", "In", "In", "In", "In", "P", "P", "P", "P", "In", "In", "In", "In", "P", "P", "P", "P", "In", "In", "In", "In", "Pd", "P", "Pd", "Pd", "Pd", "V", "Pd", "In", "P", "Pd", "P", "V", "P", "Pd", "Pd", "V", "Pd", "Pd", "V", "Pd", "Pd", "V", "V", "V", "V", "Pd", "Pd", "Pd", "Pd", "Pd", "Pd", "V", "V", "V", "Pd", "Pd", "Pd", "Pd", "Pd", "Pd", "V", "V", "V", "Pd", "Pd", "Pd", "Pd", "Pd", "Pd"], "cartesian_positions_angstrom": [[8.286, 6.944, -15.128], [2.638, 4.219, -15.192], [2.874, 6.969, -15.031], [5.528, 1.476, -14.958], [5.491, 6.964, -14.984], [2.772, 1.517, -14.996], [8.257, 4.198, -14.931], [8.356, 1.376, -14.774], [5.324, 4.329, -14.711], [4.134, 8.338, -13.617], [1.486, 2.946, -13.144], [8.301, 7.825, -13.029], [6.807, 2.797, -12.994], [1.493, 5.78, -13.019], [3.496, 4.197, -13.054], [7.023, 5.765, -12.891], [2.01, 0.283, -12.549], [4.251, 6.245, -12.456], [6.192, 0.119, -12.386], [4.164, 2.097, -12.351], [0.239, 4.139, -11.674], [2.193, 2.163, -10.452], [5.92, 6.199, -10.396], [2.504, 6.346, -10.425], [5.806, 1.999, -10.225], [2.081, 0.056, -8.909], [2.169, 4.235, -8.9], [6.24, 4.135, -8.862], [6.242, 8.252, -8.832], [4.183, 4.181, -7.341], [4.138, 8.346, -7.356], [0.043, 4.176, -7.454], [0.012, 8.341, -7.39], [4.171, 6.268, -5.882], [4.173, 2.082, -5.889], [0.003, 6.243, -5.924], [0.006, 2.098, -5.932], [6.262, 2.087, -4.428], [6.262, 6.262, -4.428], [2.087, 2.087, -4.428], [2.087, 6.262, -4.428], [6.262, 4.174, -2.952], [6.262, 0.0, -2.952], [2.087, 4.174, -2.952], [2.087, 0.0, -2.952], [0.0, 8.349, -1.476], [0.0, 4.174, -1.476], [4.174, 8.349, -1.476], [4.174, 4.174, -1.476], [0.0, 2.087, 0.0], [0.0, 6.262, 0.0], [4.174, 2.087, 0.0], [4.174, 6.262, 0.0], [2.087, 6.262, 1.476], [2.087, 2.087, 1.476], [6.262, 6.262, 1.476], [6.262, 2.087, 1.476], [2.087, 0.0, 2.952], [2.087, 4.174, 2.952], [6.262, 0.0, 2.952], [6.262, 4.174, 2.952], [4.174, 4.174, 4.428], [4.174, 8.349, 4.428], [0.0, 4.174, 4.428], [0.0, 0.0, 4.428], [4.167, 6.267, 5.924], [4.178, 2.08, 5.903], [0.02, 6.267, 5.933], [-0.024, 2.083, 5.893], [6.255, 2.06, 7.388], [6.261, 6.274, 7.377], [2.07, 2.07, 7.327], [2.1, 6.293, 7.438], [2.148, 4.14, 8.818], [2.075, 0.049, 8.897], [6.298, 4.201, 8.887], [6.259, 8.317, 8.958], [0.068, 3.737, 10.239], [4.211, 3.742, 10.342], [-0.014, 0.331, 10.403], [4.186, 0.467, 10.382], [5.969, 5.961, 10.878], [3.611, 6.18, 11.557], [2.149, 0.053, 12.277], [0.009, 2.168, 12.356], [4.183, 2.186, 12.507], [2.357, 4.441, 12.763], [7.647, 7.639, 12.88], [7.455, 4.79, 12.881], [1.314, 6.454, 13.056], [4.782, 7.721, 13.0], [6.295, 1.369, 13.098], [4.63, 4.864, 13.147], [2.017, 2.077, 13.566], [6.106, 3.266, 14.774], [3.185, 6.186, 14.82], [0.67, 0.545, 14.895], [0.53, 3.423, 14.916], [6.023, 6.111, 14.957], [3.241, 0.56, 14.947], [3.366, 3.455, 15.0], [0.426, 6.14, 15.122], [6.105, 0.489, 15.166], [1.923, 4.76, 16.816], [7.324, 4.669, 16.824], [4.756, 4.752, 16.797], [1.912, 1.94, 16.79], [7.498, 1.924, 16.782], [4.711, 1.907, 16.796], [1.906, 7.613, 16.831], [7.443, 7.588, 16.916], [4.644, 7.536, 16.84], [3.273, 0.604, 18.661], [0.555, 0.609, 18.649], [6.041, 0.603, 18.668], [3.267, 6.051, 18.652], [0.514, 6.05, 18.626], [6.062, 6.035, 18.711], [3.288, 3.38, 18.647], [0.526, 3.398, 18.642], [6.072, 3.374, 18.696], [4.508, 4.674, 20.501], [1.918, 4.748, 20.571], [7.596, 4.757, 20.497], [4.695, 1.926, 20.558], [1.921, 1.914, 20.553], [7.505, 1.929, 20.483], [4.638, 7.594, 20.426], [1.854, 7.523, 20.522], [7.492, 7.598, 20.446]]}, "structure_relaxed_in_r2scan": {"lattice_angstrom": [[8.349, 0.0, 0.0], [0.0, 8.349, 0.0], [3.352, 1.9, 37.367]], "species": ["V", "Pd", "V", "Pd", "V", "Pd", "Pd", "Pd", "Pd", "P", "V", "P", "In", "Pd", "P", "Pd", "Pd", "Pd", "Pd", "Pd", "P", "In", "In", "In", "In", "P", "P", "P", "P", "In", "In", "In", "In", "P", "P", "P", "P", "In", "In", "In", "In", "P", "P", "P", "P", "In", "In", "In", "In", "P", "P", "P", "P", "In", "In", "In", "In", "P", "P", "P", "P", "In", "In", "In", "In", "P", "P", "P", "P", "In", "In", "In", "In", "P", "P", "P", "P", "In", "In", "In", "In", "Pd", "P", "Pd", "Pd", "Pd", "V", "Pd", "In", "P", "Pd", "P", "V", "P", "Pd", "Pd", "V", "Pd", "Pd", "V", "Pd", "Pd", "V", "V", "V", "V", "Pd", "Pd", "Pd", "Pd", "Pd", "Pd", "V", "V", "V", "Pd", "Pd", "Pd", "Pd", "Pd", "Pd", "V", "V", "V", "Pd", "Pd", "Pd", "Pd", "Pd", "Pd"], "cartesian_positions_angstrom": [[8.297, 6.935, -15.155], [2.621, 4.234, -15.213], [2.89, 6.976, -15.059], [5.511, 1.48, -15.013], [5.472, 6.996, -14.989], [2.782, 1.508, -14.996], [8.231, 4.205, -14.973], [8.351, 1.369, -14.79], [5.289, 4.372, -14.704], [4.136, 8.365, -13.624], [1.479, 2.93, -13.129], [8.301, 7.804, -13.057], [6.794, 2.806, -13.057], [1.485, 5.755, -13.05], [3.483, 4.201, -13.095], [7.036, 5.765, -12.884], [2.01, 0.266, -12.564], [4.274, 6.245, -12.48], [6.194, 0.134, -12.4], [4.157, 2.109, -12.357], [0.2, 4.146, -11.689], [2.182, 2.143, -10.435], [5.923, 6.205, -10.39], [2.494, 6.328, -10.452], [5.858, 1.995, -10.248], [2.078, 0.03, -8.896], [2.155, 4.229, -8.892], [6.247, 4.134, -8.858], [6.258, 8.258, -8.813], [4.183, 4.175, -7.35], [4.142, 8.342, -7.362], [0.041, 4.172, -7.445], [0.019, 8.335, -7.369], [4.172, 6.262, -5.882], [4.173, 2.082, -5.889], [0.004, 6.237, -5.908], [0.006, 2.097, -5.918], [6.262, 2.087, -4.428], [6.262, 6.262, -4.428], [2.087, 2.087, -4.428], [2.087, 6.262, -4.428], [6.262, 4.174, -2.952], [6.262, 0.0, -2.952], [2.087, 4.174, -2.952], [2.087, 0.0, -2.952], [0.0, 8.349, -1.476], [0.0, 4.174, -1.476], [4.174, 8.349, -1.476], [4.174, 4.174, -1.476], [0.0, 2.087, 0.0], [0.0, 6.262, 0.0], [4.174, 2.087, 0.0], [4.174, 6.262, 0.0], [2.087, 6.262, 1.476], [2.087, 2.087, 1.476], [6.262, 6.262, 1.476], [6.262, 2.087, 1.476], [2.087, 0.0, 2.952], [2.087, 4.174, 2.952], [6.262, 0.0, 2.952], [6.262, 4.174, 2.952], [4.174, 4.174, 4.428], [4.174, 8.349, 4.428], [0.0, 4.174, 4.428], [0.0, 0.0, 4.428], [4.177, 6.27, 5.91], [4.187, 2.086, 5.897], [0.019, 6.268, 5.921], [-0.026, 2.088, 5.89], [6.261, 2.09, 7.401], [6.263, 6.277, 7.374], [2.073, 2.086, 7.319], [2.109, 6.3, 7.417], [2.154, 4.16, 8.795], [2.1, 0.056, 8.859], [6.296, 4.222, 8.913], [6.272, 8.34, 8.939], [0.095, 3.77, 10.244], [4.177, 3.741, 10.352], [0.018, 0.279, 10.405], [4.201, 0.453, 10.38], [5.941, 5.941, 10.891], [3.567, 6.188, 11.562], [2.191, 0.05, 12.285], [-0.004, 2.156, 12.341], [4.187, 2.175, 12.515], [2.314, 4.435, 12.802], [7.667, 7.636, 12.892], [7.487, 4.81, 12.908], [1.35, 6.502, 13.184], [4.813, 7.697, 13.011], [6.3, 1.346, 13.15], [4.635, 4.889, 13.158], [2.009, 2.093, 13.56], [6.098, 3.277, 14.742], [3.184, 6.219, 14.814], [0.696, 0.518, 14.886], [0.522, 3.383, 14.904], [6.027, 6.107, 14.974], [3.194, 0.565, 14.972], [3.366, 3.458, 14.989], [0.414, 6.11, 15.195], [6.106, 0.456, 15.202], [1.907, 4.716, 16.837], [7.329, 4.622, 16.851], [4.752, 4.733, 16.817], [1.91, 1.946, 16.791], [7.493, 1.93, 16.774], [4.711, 1.907, 16.78], [1.891, 7.611, 16.874], [7.432, 7.599, 16.947], [4.625, 7.523, 16.833], [3.296, 0.603, 18.659], [0.558, 0.623, 18.665], [6.008, 0.597, 18.692], [3.249, 6.026, 18.681], [0.5, 6.026, 18.628], [6.039, 6.017, 18.711], [3.3, 3.358, 18.665], [0.538, 3.38, 18.669], [6.066, 3.348, 18.702], [4.517, 4.646, 20.538], [1.903, 4.738, 20.567], [7.547, 4.744, 20.504], [4.695, 1.92, 20.591], [1.931, 1.913, 20.565], [7.512, 1.906, 20.482], [4.62, 7.59, 20.434], [1.838, 7.528, 20.537], [7.487, 7.577, 20.434]]}}, {"contact_face": "(103)", "contact_strains_percent": [4.4, 1.7], "area_angstrom2": 69.7, "formula": "In32P36Pd43V19", "electron_barrier_eV": 0.45, "hole_barrier_eV": 0.89, "interface_energy_J_per_m2": -0.07, "rough_electron_barriers_at_the_semiconductors_upper_and_lower_faces_from_the_field_in_its_middle_eV": [0.55, 0.34], "k_mesh": [4, 4, 1], "largest_force_eV_per_angstrom": 0.07, "relaxation_settled": true, "thickest_mixed_layer_angstrom": 3.0, "contact_atoms": 62, "contact_atoms_over_3.6_angstrom_from_the_semiconductors": 25, "structure_from_the_learned_potential": {"lattice_angstrom": [[8.349, 0.0, 0.0], [0.0, 8.349, 0.0], [3.682, -3.3, 37.213]], "species": ["V", "V", "V", "Pd", "Pd", "Pd", "Pd", "Pd", "Pd", "P", "V", "V", "P", "Pd", "P", "Pd", "Pd", "Pd", "Pd", "Pd", "P", "Pd", "In", "In", "In", "In", "P", "P", "P", "P", "In", "In", "In", "In", "P", "P", "P", "P", "In", "In", "In", "In", "P", "P", "P", "P", "In", "In", "In", "In", "P", "P", "P", "P", "In", "In", "In", "In", "P", "P", "P", "P", "In", "In", "In", "In", "P", "P", "P", "P", "In", "In", "In", "In", "P", "P", "P", "P", "In", "In", "In", "In", "P", "Pd", "Pd", "Pd", "Pd", "Pd", "P", "Pd", "P", "V", "V", "P", "Pd", "Pd", "Pd", "Pd", "Pd", "Pd", "V", "V", "V", "Pd", "Pd", "Pd", "V", "V", "V", "Pd", "Pd", "Pd", "Pd", "Pd", "Pd", "V", "V", "V", "Pd", "Pd", "Pd", "Pd", "Pd", "Pd", "V", "V", "V", "Pd", "Pd", "Pd"], "cartesian_positions_angstrom": [[2.557, 4.142, -15.065], [8.222, 6.793, -15.026], [5.552, 1.421, -14.946], [2.677, 6.93, -14.943], [2.715, 1.414, -14.88], [5.502, 6.934, -14.86], [8.198, 4.091, -14.842], [5.3, 4.168, -14.683], [8.291, 1.166, -14.685], [4.108, 0.013, -13.616], [1.403, 2.878, -13.132], [6.998, 5.64, -13.094], [3.472, 4.18, -12.958], [6.852, 2.714, -12.906], [8.288, 7.71, -12.904], [1.404, 5.651, -12.911], [2.03, 0.181, -12.433], [6.138, 0.038, -12.406], [4.257, 6.258, -12.393], [4.121, 2.068, -12.373], [8.309, 4.164, -11.782], [8.313, 8.153, -10.55], [5.995, 2.091, -10.418], [2.211, 2.119, -10.417], [2.418, 6.326, -10.407], [6.051, 6.193, -10.395], [6.322, 8.334, -8.903], [2.023, 0.038, -8.869], [2.123, 4.21, -8.914], [6.226, 4.142, -8.86], [4.16, 4.165, -7.374], [4.18, 8.338, -7.391], [0.013, 4.181, -7.46], [-0.016, 8.352, -7.301], [4.175, 6.256, -5.91], [4.173, 2.075, -5.91], [0.0, 6.227, -5.91], [0.003, 2.129, -5.911], [6.262, 2.087, -4.428], [6.262, 6.262, -4.428], [2.087, 2.087, -4.428], [2.087, 6.262, -4.428], [6.262, 4.174, -2.952], [6.262, 0.0, -2.952], [2.087, 4.174, -2.952], [2.087, 0.0, -2.952], [0.0, 8.349, -1.476], [0.0, 4.174, -1.476], [4.174, 8.349, -1.476], [4.174, 4.174, -1.476], [0.0, 2.087, 0.0], [0.0, 6.262, 0.0], [4.174, 2.087, 0.0], [4.174, 6.262, 0.0], [2.087, 6.262, 1.476], [2.087, 2.087, 1.476], [6.262, 6.262, 1.476], [6.262, 2.087, 1.476], [2.087, 0.0, 2.952], [2.087, 4.174, 2.952], [6.262, 0.0, 2.952], [6.262, 4.174, 2.952], [4.174, 4.174, 4.428], [4.174, 8.349, 4.428], [0.0, 4.174, 4.428], [0.0, 0.0, 4.428], [4.192, 6.263, 5.921], [4.171, 2.086, 5.892], [-0.012, 6.259, 5.928], [-0.001, 2.087, 5.889], [6.261, 2.113, 7.353], [6.26, 6.252, 7.444], [2.082, 2.063, 7.356], [2.095, 6.27, 7.379], [6.295, 0.049, 8.85], [2.05, 4.158, 8.832], [2.118, 8.344, 8.886], [6.212, 4.142, 8.912], [4.234, 0.252, 10.381], [0.014, 0.308, 10.386], [4.075, 3.821, 10.392], [8.33, 4.058, 10.389], [6.301, 6.344, 11.763], [0.069, 2.16, 12.356], [2.107, 0.144, 12.37], [4.219, 2.027, 12.394], [1.922, 4.292, 12.407], [4.814, 4.879, 12.85], [2.781, 6.352, 12.883], [7.78, 7.779, 12.875], [6.301, 2.831, 12.923], [4.824, 7.642, 13.079], [7.602, 4.89, 13.082], [2.113, 2.189, 13.586], [6.319, 0.98, 14.661], [0.958, 6.337, 14.66], [6.387, 6.428, 14.805], [3.548, 0.788, 14.838], [0.702, 3.568, 14.861], [3.549, 3.613, 14.912], [0.713, 0.735, 14.906], [3.684, 6.406, 15.012], [6.332, 3.714, 15.041], [7.69, 2.147, 16.688], [2.124, 7.748, 16.66], [4.957, 5.01, 16.75], [2.147, 4.998, 16.764], [4.948, 2.192, 16.764], [7.716, 7.754, 16.686], [5.017, 7.858, 16.718], [7.808, 5.062, 16.724], [2.164, 2.204, 16.759], [6.346, 0.802, 18.615], [0.795, 6.403, 18.588], [3.532, 3.608, 18.581], [0.781, 3.606, 18.588], [3.533, 0.796, 18.592], [6.382, 6.429, 18.593], [3.569, 6.425, 18.581], [6.383, 3.621, 18.597], [0.784, 0.821, 18.594], [4.905, 7.716, 20.47], [7.762, 5.018, 20.421], [2.108, 2.17, 20.464], [7.773, 2.231, 20.422], [2.205, 7.814, 20.494], [4.965, 5.025, 20.408], [2.227, 5.06, 20.51], [4.949, 2.234, 20.436], [7.814, 7.83, 20.515]]}, "structure_relaxed_in_r2scan": {"lattice_angstrom": [[8.349, 0.0, 0.0], [0.0, 8.349, 0.0], [3.7, -3.284, 37.242]], "species": ["V", "V", "V", "Pd", "Pd", "Pd", "Pd", "Pd", "Pd", "P", "V", "V", "P", "Pd", "P", "Pd", "Pd", "Pd", "Pd", "Pd", "P", "Pd", "In", "In", "In", "In", "P", "P", "P", "P", "In", "In", "In", "In", "P", "P", "P", "P", "In", "In", "In", "In", "P", "P", "P", "P", "In", "In", "In", "In", "P", "P", "P", "P", "In", "In", "In", "In", "P", "P", "P", "P", "In", "In", "In", "In", "P", "P", "P", "P", "In", "In", "In", "In", "P", "P", "P", "P", "In", "In", "In", "In", "P", "Pd", "Pd", "Pd", "Pd", "Pd", "P", "Pd", "P", "V", "V", "P", "Pd", "Pd", "Pd", "Pd", "Pd", "Pd", "V", "V", "V", "Pd", "Pd", "Pd", "V", "V", "V", "Pd", "Pd", "Pd", "Pd", "Pd", "Pd", "V", "V", "V", "Pd", "Pd", "Pd", "Pd", "Pd", "Pd", "V", "V", "V", "Pd", "Pd", "Pd"], "cartesian_positions_angstrom": [[2.56, 4.103, -15.093], [8.202, 6.797, -15.04], [5.55, 1.415, -14.973], [2.665, 6.923, -14.944], [2.709, 1.412, -14.879], [5.497, 6.951, -14.862], [8.202, 4.094, -14.902], [5.284, 4.197, -14.717], [8.304, 1.172, -14.713], [4.109, 0.03, -13.603], [1.392, 2.89, -13.118], [7.025, 5.641, -13.11], [3.489, 4.208, -13.016], [6.838, 2.73, -12.984], [8.289, 7.727, -12.945], [1.412, 5.635, -12.911], [2.034, 0.15, -12.441], [6.142, 0.062, -12.415], [4.262, 6.279, -12.414], [4.09, 2.088, -12.388], [8.289, 4.154, -11.759], [8.29, 8.169, -10.587], [6.022, 2.114, -10.459], [2.132, 2.112, -10.43], [2.41, 6.316, -10.417], [6.05, 6.179, -10.402], [6.346, 8.342, -8.909], [2.027, 0.027, -8.86], [2.12, 4.208, -8.901], [6.213, 4.134, -8.853], [4.153, 4.159, -7.36], [4.193, 8.338, -7.41], [0.007, 4.179, -7.458], [-0.01, 8.345, -7.289], [4.178, 6.263, -5.91], [4.174, 2.064, -5.906], [-0.002, 6.222, -5.9], [0.003, 2.128, -5.904], [6.262, 2.087, -4.428], [6.262, 6.262, -4.428], [2.087, 2.087, -4.428], [2.087, 6.262, -4.428], [6.262, 4.174, -2.952], [6.262, 0.0, -2.952], [2.087, 4.174, -2.952], [2.087, 0.0, -2.952], [0.0, 8.349, -1.476], [0.0, 4.174, -1.476], [4.174, 8.349, -1.476], [4.174, 4.174, -1.476], [0.0, 2.087, 0.0], [0.0, 6.262, 0.0], [4.174, 2.087, 0.0], [4.174, 6.262, 0.0], [2.087, 6.262, 1.476], [2.087, 2.087, 1.476], [6.262, 6.262, 1.476], [6.262, 2.087, 1.476], [2.087, 0.0, 2.952], [2.087, 4.174, 2.952], [6.262, 0.0, 2.952], [6.262, 4.174, 2.952], [4.174, 4.174, 4.428], [4.174, 8.349, 4.428], [0.0, 4.174, 4.428], [0.0, 0.0, 4.428], [4.199, 6.264, 5.91], [4.174, 2.084, 5.889], [-0.007, 6.259, 5.916], [0.012, 2.088, 5.882], [6.273, 2.116, 7.342], [6.267, 6.255, 7.437], [2.088, 2.046, 7.366], [2.102, 6.265, 7.369], [6.313, 0.058, 8.84], [2.071, 4.154, 8.818], [2.119, 8.324, 8.89], [6.236, 4.142, 8.898], [4.257, 0.232, 10.382], [0.007, 0.266, 10.422], [4.102, 3.842, 10.393], [8.361, 4.114, 10.399], [6.287, 6.361, 11.743], [0.036, 2.173, 12.382], [2.079, 0.14, 12.371], [4.2, 2.013, 12.404], [1.942, 4.267, 12.436], [4.813, 4.867, 12.857], [2.738, 6.345, 12.899], [7.77, 7.769, 12.936], [6.267, 2.813, 12.959], [4.794, 7.602, 13.082], [7.586, 4.906, 13.059], [2.099, 2.17, 13.581], [6.289, 0.988, 14.667], [0.931, 6.304, 14.695], [6.366, 6.417, 14.852], [3.53, 0.781, 14.84], [0.68, 3.551, 14.852], [3.536, 3.613, 14.906], [0.711, 0.723, 14.935], [3.657, 6.421, 15.012], [6.344, 3.695, 15.059], [7.687, 2.144, 16.705], [2.119, 7.748, 16.679], [4.956, 5.016, 16.738], [2.151, 4.983, 16.772], [4.927, 2.212, 16.765], [7.709, 7.768, 16.69], [4.993, 7.863, 16.73], [7.8, 5.045, 16.74], [2.146, 2.206, 16.77], [6.358, 0.81, 18.624], [0.794, 6.405, 18.599], [3.55, 3.618, 18.588], [0.78, 3.609, 18.598], [3.541, 0.814, 18.596], [6.374, 6.427, 18.612], [3.558, 6.418, 18.589], [6.364, 3.615, 18.606], [0.788, 0.814, 18.611], [4.919, 7.718, 20.469], [7.764, 5.029, 20.433], [2.108, 2.199, 20.475], [7.761, 2.269, 20.431], [2.202, 7.812, 20.523], [4.983, 5.027, 20.415], [2.226, 5.061, 20.514], [4.949, 2.236, 20.462], [7.815, 7.832, 20.518]]}}], "notes_on_the_results": {"notes": ["in cells 1, 2 and 4 the two interfaces together are rich in the semiconductor's anions, as the search could choose among a face's endings and add atoms; a real contact with fewer to draw on could have another barrier", "in all of its cells the two crystals have mixed, so the interface isn't abrupt: the barrier there is that of the mixed layer found, and not of the contact's own crystal and face, and the interface energy includes the heat of that reaction, as far as this thin cell and short search let it go", "the search could add or remove atoms at the chemical potentials given, as if from a reservoir, and the interface energy includes what that gained; had the two crystals been their only source, with pure elements left over, the same cells would give 0.40 J/m², or less if those elements reacted in turn"]}, "run_times": ["structure search with the learned potential PET-MAD, 5 runs (130 to 214 atoms): 870 to 1,597 s each on 16 vCPUs (AMD EPYC).", "r²SCAN relaxation in our DFT code, 2 runs (213 to 214 atoms): 182 to 346 s each on 60 vCPUs (AMD EPYC, Intel Xeon).", "r²SCAN single point in our DFT code (213 atoms): 585 s on 60 vCPUs (AMD EPYC).", "r²SCAN single point in our DFT code (214 atoms): 273 s on 60 vCPUs (AMD EPYC).", "r²SCAN relaxation in our DFT code, 2 runs (130 atoms): 129 to 131 s each on 16 vCPUs (AMD EPYC, Intel Xeon).", "r²SCAN single point in our DFT code, 2 runs (130 atoms): 275 to 281 s each on 16 vCPUs (AMD EPYC, Intel Xeon)."]}